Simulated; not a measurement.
{"formula": "MoC", "space_group": "P6_3/mmc", "property": "the elastic constants, and the bulk, shear and Young's moduli, in a hybrid", "method": {"name": "small strains in a hybrid, starting from the crystal as relaxed in B3LYP", "program": "dft", "run_in": "B3LYP", "as_run": ["The DFT code strained the relaxed crystal in B3LYP. Its stresses are corrected for a coarse k-mesh by runs of r²SCAN. r²SCAN has next to no gap there, so a second coarse mesh checks that correction. With unscreened exchange a metal's shear constants may be further off."], "in_general": "The crystal is strained slightly along each independent direction, in the hybrid that relaxed it and its own magnetic order. Each cell's atoms are relaxed on a coarse k-mesh, and r²SCAN's change of stress on a fine one corrects for that, except in a magnetic or correlated insulator, or where a strain nearly closes r²SCAN's gap. The moduli are Hill's means at 0 K. The DFT code relaxes the crystal and each strained cell's atoms, and gives the stresses. Our own scripts combine them and fit the constants.", "caveats": ["Those differ slightly, which adds to the error of any difference between the runs, and can by itself fail a check."]}, "caution": "Some of these results are doubtful; see the notes after them.", "values": {"bulk_modulus_in_GPa": 342, "shear_modulus_in_GPa": 110, "Young's_modulus_in_GPa": 298}, "structure": {"cell": {"a": 3.041, "c": 10.583}, "sites": [["Mo", "4f", "1/3", "2/3", 0.6195], ["C", "2a", 0, 0, 0], ["C", "2c", "1/3", "2/3", 0.25]], "relaxed_in": "B3LYP", "starting_structure": "a calculated one from the Materials Project"}, "notes_on_the_results": {"notes": ["The DFT code strained the relaxed crystal in B3LYP. Its stresses are corrected for a coarse k-mesh by runs of r²SCAN. r²SCAN has next to no gap there, so a second coarse mesh checks that correction. With unscreened exchange a metal's shear constants may be further off.", "Elastic constants in GPa (atoms relaxed under strains of about 2%, x along a and y in the plane of a and b): C₁₁ = 550, C₁₂ = 158, C₁₃ = 296, C₃₃ = 491, C₄₄ = 68.9.", "A polycrystal, by Hill's mean: bulk modulus 342 GPa, shear modulus 110 GPa, Young's modulus 298 GPa, Poisson's ratio 0.35.", "With 243 k-points on the coarse mesh in place of 192, the bulk and shear moduli are 344 and 96.3 GPa, and single strains' stiffnesses move by up to 38%.", "Held at B3LYP's lattice and not its own, and with its atoms relaxed, r²SCAN gives a bulk modulus of 331 GPa and a shear modulus of 136 GPa."], "on_the_method": {"caveats": ["With 243 k-points on the coarse mesh in place of 192, the bulk and shear moduli are 344 and 96.3 GPa, and single strains' stiffnesses move by up to 38%."]}}, "run_times": {"this_calculation": ["r²SCAN relaxation in a fixed cell for the elastic constants, 5 runs (8 atoms, 3,388 k-points): from 12 s (3 steps) to 1.9 min (7 steps) on 16 vCPUs, summing to 3.8 min.", "B3LYP relaxation in a fixed cell for the elastic constants, 4 runs (8 atoms, 192 k-points): from 29 s (4 steps) to 5.3 min (8 steps) on 16 vCPUs, summing to 10 min.", "r²SCAN single point for the elastic constants, 8 runs (8 atoms): from 3 s (192 k-points) to 6 s (243 k-points) on 4 vCPUs (AMD EPYC), summing to 38 s.", "r²SCAN single point for the elastic constants, 2 runs (8 atoms, 3,388 k-points): 9 s each on 4 vCPUs (AMD EPYC).", "r²SCAN single point for the elastic constants, 2 runs (8 atoms, 3,388 k-points): 16 to 18 s each on 16 vCPUs.", "B3LYP single point for the elastic constants, 4 runs (8 atoms, 243 k-points): 13 to 69 s each on 16 vCPUs, summing to 2.5 min.", "Together these used 4.7 vCPU-hours."]}}